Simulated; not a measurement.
{"formula": "CaPb3", "space_group": "Pm-3m", "property": "surface energy and work function", "of": {"face": "(1 1 0)", "terminations": ["CaPb, with 2 Pb at 1.74 Å beneath it as cut", "2 Pb, with CaPb at 1.74 Å beneath it as cut"]}, "method": {"name": "r²SCAN on a slab", "program": "dft", "known_error": "In our r²SCAN tests, work functions were 0.2 eV too low on average and up to 0.7 (37 faces of 16 crystals), and five elements' mean surface energies within 21% of measurement; compounds' are untested."}, "notes": ["The surface stress is rough: in our test on one face of a metal, it went from 0.8 to 1.9 N/m with the mesh and the thickness.", "The cut breaks 17.6 Ca–Pb (3.47 Å) and 17.6 Pb–Pb (3.47 Å) bonds per nm², for the two new faces together.", "The slab's two sides differ, so its energy and stress are their means, and any pair of numbers is in the order of the terminations.", "The slab is bare and stoichiometric. A learned potential (PET-OMat) chose its cut and starting positions, from which r²SCAN relaxed it, with its middle held. A reconstruction may have been missed, and no other thickness was tried.", "The values leave out spin–orbit coupling."], "caution": "The crystal's structure or ground state is in some doubt; see the notes after the results.", "structure": {"cell": {"a": 4.914}, "sites": [["Ca", "1a", 0, 0, 0], ["Pb", "3c", 0, 0.5, 0.5]], "relaxed_in": "r²SCAN", "starting_structure": "a measured one from the Crystallography Open Database", "slab": {"atoms": 16, "thickness_A": 13.9, "surface_cell": {"a": 4.91, "b": 6.95, "gamma": 90.0}}}, "values": {"mean_surface_energy_J_per_m2": 0.54, "work_function_eV": [3.07, 3.84], "mean_tensile_surface_stress_averaged_over_directions_N_per_m": 0.8, "outer_atoms_move_out_from_slab_middle_A": [{"Ca": -0.26, "Pb": 0.12}, {"Pb": -0.11}]}, "ground_state": {"method": "r²SCAN", "program": "dft", "energy_above_hull_meV_per_atom": 0, "magnetic_order": "none"}, "notes_on_the_results": {"notes": ["Another cut of this face gives 0.53 J/m².", "The remaining notes are on the crystal's structure and ground state.", "Learned potentials relaxed some other structures of this formula and put them higher, and DFT didn't calculate them, so one may still be lower."]}, "run_times": {"this_property": ["The learned potential PET-OMat, first guess at the structure, which DFT may not use (4 atoms): 12 s on 4 vCPUs (AMD EPYC).", "The learned potential PET-OMat, screening and relaxations of candidate slabs, 3 runs (at most 112 atoms): from 38 s (1 face) to 1.8 min (9 faces) on 16 vCPUs (AMD EPYC), summing to 3.3 min.", "r²SCAN relaxation in a fixed cell, 2 runs (cell with vacuum): 26 s (12 atoms, 64 k-points, 5 steps) and 39 s (20 atoms, 36 k-points, 4 steps) on 4 vCPUs (Intel Xeon).", "r²SCAN relaxation in a fixed cell (32 atoms, 24 k-points, cell with vacuum, 5 steps): 91 s on 16 vCPUs (AMD EPYC).", "r²SCAN single point, 6 runs: from 18 s (4 atoms, 1,694 k-points) to 3.1 min (32 atoms, 48 k-points, cell with vacuum) on 4 vCPUs (Intel Xeon), summing to 5.7 min.", "r²SCAN relaxation in a fixed cell (16 atoms, 48 k-points, cell with vacuum, 5 steps): 29 s on 16 vCPUs (AMD EPYC).", "r²SCAN single point (16 atoms, 88 k-points, cell with vacuum): 30 s on 16 vCPUs (AMD EPYC).", "r²SCAN single point (4 atoms, 1,672 k-points): 35 s on 4 vCPUs (AMD EPYC).", "Together these used 2.1 vCPU-hours.", "These runs were for 4 cuts of its faces together."]}}